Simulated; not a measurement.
{"formula": "Yb3Rh2H12", "space_group": "P-3m1", "property": "Bader charges", "method": {"name": "r²SCAN, with Bader's analysis of the density", "program": "our DFT code", "known_error": "In our tests on over 100 crystals, our DFT code's and VASP's mean charges of an element differed by 0.01 e in the median, and by about 0.3 e at most, in perchlorates, where our DFT code's match a calculation with all the electrons."}, "notes": ["Sites are numbered by element in the order of the structure's list, and are given only where an element's atoms differ by 0.05 e or more.", "A Bader charge is not an oxidation state: in a salt it's usually smaller, and in an alloy it also counts how the atoms share the space.", "Our own script averages the atoms' charges, and gives any maximum of the density on a bond between two like atoms of a non-metal or metalloid to those atoms.", "The values leave out spin–orbit coupling.", "The remaining notes are on the crystal's structure and ground state.", "r²SCAN binds trivalent Yb too weakly, by about 0.6 eV for each Yb atom beyond its usual error, and divalent YbCl₂ by 0.4, in our tests against measurement.", "r²SCAN puts ytterbium's filled 4f states too high, so the real gap may be much wider than r²SCAN's."], "values": {"mean_charges_e": {"Yb": 1.59, "Rh": -0.02, "H": -0.39}, "charges_of_unlike_sites_e": {"Yb1": 1.64, "Yb2": 1.56}, "mean_basin_volumes_Å3": {"Yb": 15.7, "Rh": 16.6, "H": 7.0}}, "structure": {"cell": {"a": 4.832, "c": 8.121}, "sites": [["Yb", "1a", 0, 0, 0], ["Yb", "2d", "1/3", "2/3", 0.364], ["Rh", "2d", "1/3", "2/3", 0.7472], ["H", "6i", 0.1715, 0.8285, 0.6269], ["H", "6i", 0.4936, 0.5064, 0.8675]], "relaxed_in": "r²SCAN", "starting_structure": "a guess, made by putting other elements into another crystal's structure, and relaxing or resizing it with learned potentials"}, "ground_state": {"method": "r²SCAN", "program": "our DFT code", "energy_above_hull_meV_per_atom": 0, "magnetic_order": "none"}, "notes_on_the_results": {"notes": ["The remaining notes are on the crystal's structure and ground state.", "Spin–orbit coupling takes the ground state's density of states at the Fermi level from 0.00 to 2.53 per eV per atom."]}, "run_times": {"this_property": ["Our DFT code, r²SCAN single point with Bader charges (17 atoms, 600 k-points): 13 s on 16 vCPUs (Intel Xeon)."]}}